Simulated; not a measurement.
{"formula": "Gd2B4O9", "space_group": "P-1", "property": "surface energy and band edges", "of": {"face": "(1 0 -1)", "termination": "BO, with O at 0.20 Å beneath it as cut"}, "method": {"name": "r²SCAN on a slab, with HSE06 for the band edges that are marked so", "program": "dft", "known_error": "Magnets with a gap are untested, and on ten faces of other crystals ionisation energies were on average 0.8 eV too low in r²SCAN and 0.4 eV off in HSE06, and up to 1.7 and 1.1 too low."}, "notes": ["The slab was started in the crystal's magnetic order, and no other was tried at the face.", "The band edges are the crystal's own, and leave out the face's states in the gap.", "The moments are sizes, for each element's outermost atoms, however deep those lie. Each is within a sphere whose radius is about 0.4 of its atom's shortest bond, so a change in that bond at the face changes the value by that alone.", "The cut breaks 7.1 B–O (1.36 to 1.46 Å) and 7.1 Gd–O (2.29 to 2.57 Å) bonds per nm², for the two new faces together.", "The slab's atoms weren't shaken in DFT, so any distortion that orders the orbitals at the face may have been missed. In our tests with a U on six faces whose ions have a choice of orbitals, shaking lowered two surface energies, by 12 and 23%.", "The slab is bare and stoichiometric. A learned potential (PET-OMat, with Tb for Gd) chose its cut and starting positions, from which r²SCAN relaxed it, with its middle held. A reconstruction may have been missed.", "The remaining notes are on the crystal's structure and ground state.", "The measured crystal that matches it was made under high pressure, and may be only metastable at normal pressure.", "The gap in r²SCAN is typically 20 to 30% too narrow, by our tests.", "r²SCAN can choose the wrong magnetic order, or give one to a crystal that really has none."], "caution": "The crystal's structure or ground state is in some doubt; see the notes after the results.", "structure": {"cell": {"a": 6.2, "b": 6.482, "c": 7.522, "alpha": 102.28, "beta": 97.06, "gamma": 102.55}, "sites": [["Gd", "2i", 0.0475, 0.0917, 0.2847], ["Gd", "2i", 0.3868, 0.6774, 0.3586], ["B", "2i", 0.1264, 0.3566, 0.6527], ["B", "2i", 0.1617, 0.6786, 0.9256], ["B", "2i", 0.2296, 0.3345, 0.981], ["B", "2i", 0.4949, 0.1487, 0.188], ["O", "2i", 0.0051, 0.7855, 0.0177], ["O", "2i", 0.0412, 0.5359, 0.7485], ["O", "2i", 0.0768, 0.8159, 0.4425], ["O", "2i", 0.2615, 0.2642, 0.7908], ["O", "2i", 0.2728, 0.5691, 0.0388], ["O", "2i", 0.2787, 0.4062, 0.5255], ["O", "2i", 0.3135, 0.864, 0.8805], ["O", "2i", 0.3604, 0.2818, 0.1401], ["O", "2i", 0.4337, 0.0482, 0.3226]], "relaxed_in": "r²SCAN", "starting_structure": "a measured one from the Crystallography Open Database", "slab": {"atoms": 120, "thickness_A": 20.2, "surface_cell": {"a": 6.48, "b": 9.14, "gamma": 108.8}}}, "values": {"surface_energy_J_per_m2": 0.83, "ionisation_energy_eV": 7.51, "electron_affinity_eV": 2.89, "ionisation_energy_hse06_eV": 8.35, "electron_affinity_hse06_eV": 1.09, "gap_at_face_eV": 4.21, "filled_surface_states_above_valence_top_eV": 0.29, "empty_surface_states_below_conduction_bottom_eV": 0.11, "tensile_surface_stress_averaged_over_directions_N_per_m": 1.7, "outer_atoms_move_out_from_slab_middle_A": {"O": -0.01, "B": -0.31}, "moment_within_spheres_of_topmost_atoms_μB": {"Gd": 6.83}, "their_moment_within_spheres_in_the_crystal_μB": {"Gd": 6.86}}, "ground_state": {"method": "r²SCAN", "program": "dft", "energy_above_hull_meV_per_atom": 0, "magnetic_order": "antiferromagnetic", "kind_of_order_is_decided_in_this_method": false}, "notes_on_the_results": {"notes": ["Relaxing forms new B–O bonds of 1.37 Å in place of severed ones.", "The remaining notes are on the crystal's structure and ground state.", "The magnetic order is undecided, since the lowest states are too close to rank with confidence.", "The gap depends on the order: in r²SCAN and on the same k-points, another state, with a net moment of 7.0 μB per formula unit, has a gap that is 0.05 eV narrower."]}, "run_times": {"this_property": ["The learned potential PET-OMat, first guess at the structure, which DFT may not use (30 atoms): 12 s on 4 vCPUs (AMD EPYC).", "The learned potential PET-OMat, screening and relaxations of candidate slabs, 4 runs: from 97 s (at most 96 atoms, 1 face) to 20 min (at most 96 atoms, 12 faces) on 16 vCPUs (AMD EPYC), summing to 33 min.", "r²SCAN relaxation in a fixed cell, 8 runs (spin-polarised, cell with vacuum): from 60 s (60 atoms, 9 k-points, 6 steps) to 2.1 min (90 atoms, 9 k-points, 6 steps) on 16 vCPUs (AMD EPYC), summing to 13 min.", "r²SCAN single point, 12 runs (spin-polarised, cell with vacuum): from 20 s (60 atoms, 4 k-points) to 2.6 min (120 atoms, 12 k-points) on 16 vCPUs (AMD EPYC), summing to 12 min.", "r²SCAN single point, 3 runs (30 atoms, spin-polarised): from 55 s (48 k-points) to 2.2 min (60 k-points) on 4 vCPUs, summing to 4.7 min.", "r²SCAN single point with band energies, 6 runs (spin-polarised): from 10 s (30 atoms, 18 k-points, bands at 1 k-point) to 4.4 min (120 atoms, 12 k-points, bands at 17 k-points, cell with vacuum) on 16 vCPUs (AMD EPYC), summing to 13 min.", "HSE06 single point with band energies (30 atoms, 18 k-points, bands at 4 k-points, spin-polarised): 47 s on 16 vCPUs (AMD EPYC).", "HSE06 single point, 4 runs (4 k-points, spin-polarised, cell with vacuum): from 81 s (60 atoms) to 2.6 min (90 atoms) on 16 vCPUs (AMD EPYC), summing to 6.8 min.", "Together these used 21 vCPU-hours.", "These runs were for 4 cuts of its faces together."]}}